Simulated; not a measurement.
{"formula": "Ti4GaC2Sb", "space_group": "P-6m2", "property": "relaxed structure and formation energy", "method": {"name": "r²SCAN", "program": "dft", "known_error": "On alloys and other crystals with few anions or none in our tests, it missed measured formation enthalpies by 0.05 eV per atom and volumes by 1.5% on average. Its competing phases and elements may have used any of our builds. Put on one zero, their energies agreed within 0.13 meV per atom in nine of ten, but about one magnetic run in fifty ended in another state."}, "notes": ["A learned potential took the relaxation's first steps, and DFT finished it. No distortion of lower symmetry was looked for, except any that an order of spins or orbitals brings, so the crystal may be unstable against one.", "The values with spin–orbit coupling rest on a further run, with no atom moved. All the others leave it out.", "The hull is built from a list of measured and predicted phases of these elements, in the same method. Most of those were relaxed by a learned potential and then loosely by DFT, which in a few left the potential's cell as it was.", "In our tests the cohesive energies of 22 transition metals missed by 0.4 eV per atom on average, and a compound carries its elements' errors in proportion.", "The states at the Fermi level are averaged over about 0.1 eV.", "A label such as Ti1 counts that element's sites, in the structure's order.", "Our list of phases has no other structure of this formula, so none was compared."], "structure": {"cell": {"a": 3.147, "c": 13.305}, "sites": [["Ti", "2g", 0, 0, 0.3308], ["Ti", "2h", "1/3", "2/3", 0.1627], ["Ga", "1a", 0, 0, 0], ["C", "2i", "2/3", "1/3", 0.2468], ["Sb", "1d", "1/3", "2/3", 0.5]], "relaxed_in": "r²SCAN", "before_relaxation": {"source": "a calculated one from the Open Quantum Materials Database", "space_group": "P-6m2", "cell": {"a": 3.158, "c": 13.346}, "sites": [["Ti", "2g", 0, 0, 0.331], ["Ti", "2h", "1/3", "2/3", 0.1632], ["Ga", "1a", 0, 0, 0], ["C", "2i", "2/3", "1/3", 0.2471], ["Sb", "1d", "1/3", "2/3", 0.5]]}}, "values": {"formation_energy_eV_per_atom": -0.794, "energy_above_hull_meV_per_atom": 42, "cohesive_energy_eV_per_atom": 5.71, "band_gap_eV": 0.0, "states_at_fermi_level_per_eV_per_atom": 0.37, "unenhanced_sommerfeld_coefficient_mJ_per_K2_per_mol_of_atoms": 0.87, "density_g_per_cm3": 5.92, "volume_Å3_per_atom": 14.26, "magnetic_order": "none", "formation_energy_with_spin_orbit_eV_per_atom": -0.793, "band_gap_with_spin_orbit_eV": 0.0, "states_at_fermi_level_with_spin_orbit_per_eV_per_atom": 0.37, "dimensions_of_bonding": 3, "is_polar": false, "nearest_neighbours_Å": {"Ti–C": 2.13, "Ti–Ga": 2.83, "Ti–Sb": 2.89}, "neighbours": {"Ti1": "3 C at 2.13 Å, 9 Ti (3 at 2.88 and 6 at 3.15 Å) and 3 Sb at 2.89 Å", "Ti2": "3 C at 2.13 Å, 3 Ga at 2.83 Å and 9 Ti (3 at 2.88 and 6 at 3.15 Å)", "Ga": "6 Ti at 2.83 Å and 6 Ga at 3.15 Å [anticuboctahedron]", "C": "6 Ti at 2.13 Å [CTi₆ octahedron, angles 85 to 95°]", "Sb": "6 Ti at 2.89 Å and 6 Sb at 3.15 Å [anticuboctahedron]"}, "lowest_mixture_of_other_formulas": [{"formula": "Ti3GaC2", "space_group": "P6_3/mmc", "share_of_atoms": 0.75, "formation_energy_eV_per_atom": -0.925, "structure_is_by_analogy": true}, {"formula": "TiSb", "space_group": "P6_3/mmc", "share_of_atoms": 0.25, "formation_energy_eV_per_atom": -0.567, "structure_is_from": "the Materials Project"}], "energy_above_that_mixture_meV_per_atom": 42}, "notes_on_the_results": {"notes": ["Through its 3 C, each Ti shares edges with 3 Ti, and corners with 9 Ti (Ti–C–Ti 95 to 180°). That count leaves out Ga and Sb.", "The formation energy is relative to ω-Ti (lower in r²SCAN than its usual form), α-Ga, graphite and rhombohedral Sb.", "No lower state came from starting with parallel spins."]}, "run_times": {"relaxation_and_ground_state": ["The learned potential PET-MAD, first guess at the structure, which DFT may not use (8 atoms): 13 s on 4 vCPUs (AMD EPYC).", "r²SCAN single point, 5 runs (8 atoms): from 6 s (363 k-points, light settings) to 15 s (1,024 k-points) on 4 vCPUs (AMD EPYC), summing to 52 s.", "r²SCAN relaxation (8 atoms, 432 k-points, 5 steps): 15 s on 4 vCPUs (AMD EPYC).", "r²SCAN relaxation (8 atoms, 1,024 k-points, 5 steps): 13 s on 16 vCPUs (AMD EPYC).", "r²SCAN single point with band energies (8 atoms, 441 k-points, bands at 164 k-points): 22 s on 4 vCPUs (AMD EPYC).", "r²SCAN single point with density of states (8 atoms, 243 k-points, 1,944-point k-mesh for the density of states): 16 s on 4 vCPUs (AMD EPYC).", "r²SCAN+SOC single point with density of states (8 atoms, 243 k-points, 1,944-point k-mesh for the density of states): 20 s on 16 vCPUs (AMD EPYC).", "Together these used 17 vCPU-minutes."]}}